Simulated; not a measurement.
{"defect": "interstitial Na", "place": "0.5 Å into the amorphous In₃GaZn₂O₈ from interface 2, amorphous In₃GaZn₂O₈ over amorphous HfO₂", "stack": "amorphous HfO₂ on amorphous In₃GaZn₂O₈", "series": ["an interstitial at one place by the interface (at atom O186) in a stack of amorphous HfO₂ on amorphous In₃GaZn₂O₈, by its element"], "model": "The clean cell has 260 atoms and is 11.0 × 11.0 Å in the plane. It repeats 14 Å of amorphous In₃GaZn₂O₈ and 12 Å of amorphous HfO₂, with no vacuum. The periodic stack has 14 Å of amorphous In₃GaZn₂O₈ and 12 Å of amorphous HfO₂, with two abrupt interfaces and no hydrogen. Both glasses were melted and quenched together, with walls to keep their cations from mixing, on the learned potential NEP89, and then annealed on the learned potential PET-MAD, while a restraint kept the layers from polarising along the normal. This one was chosen from 8 that r²SCAN relaxed, by their energies, gaps, built-in fields and odd coordinations. It was quenched as InGaZnO₄, and In then replaced half of the Ga, evenly in depth and on the sites with more neighbours. r²SCAN aged it by keeping whichever of 812 local disturbances lowered it, and relaxed its atoms and its period at a fixed area. The glass rearranged on that replacement, with atoms moving by up to 2.3 Å, so a site may have other neighbours than in the InGaZnO₄ stack. The disorder of so small a cell leaves a built-in field of about 0.4 V/nm in the amorphous In₃GaZn₂O₈, in r²SCAN. It is one model of many possible local structures.", "method": "Plane-wave PAW DFT in our DFT code, with waves that fade out about a cutoff of 510 eV and end at 561, the one k-point (¼, ¼, ¼) and 0.01 eV of Gaussian smearing. The meta-GGA r²SCAN and the screened hybrid HSE06 each relaxed all the atoms, at a fixed lattice. The learned potential PET-MAD, which knows no charge, relaxed 70 starts near this site and proposed 26 forms. Rough neutral single points, and then the relaxed states' orbitals, suggested which charges could be stable with the Fermi level between about -0.2 and 3.9 eV on HSE06's scale below. No charge past ±4 was tried, nor past ±2 in a cell that differs from the clean one only by an O atom or an added H. r²SCAN relaxed the likeliest forms, and some that were built by rule, with the charge +1 or 0. In each charge that it held, it also relaxed any new form among the lowest two that another learned potential found from those forms and 32 or more distortions. That search had two rounds, whose starts and forms are counted together, repeats included. The second had more and other distortions, and handed up to twice as many forms to r²SCAN. HSE06 relaxed the lowest of them and further starts, with the charge +1 or 0. Each charge's lowest state was then solved again, in every functional, with a free spin and a search for lower electronic states. A charge counts only if it stays at the defect. Its periodic images are removed by this study's own solution of Komsa and Pasquarello's model, with a Gaussian charge and a fitted dipole between layers of calculated permittivity, lined up at the far atoms. As a check, HSE06 relaxed each state again in a cell of twice the area, without that search. A layer's band edges are calculated apart, in the same functional on a k-mesh, and lined up by the potential at its inner atoms. They are the bulk material's, and lack a thin layer's confinement, though a monolayer's are those of the lone sheet. A crystal's have r²SCAN's shift from spin–orbit coupling, which nothing else has, and a glass's lie in the tails of its bands. No energy has vibrations or temperature.", "known_errors": "Against 10 measured levels of dangling bonds at Si and SiC under SiO₂, HSE06 was 0.58 eV off on average (28% of the gap). That failed our check, as it did no better between like cases than predicting no change. On Si its +1/0 levels were on average 0.31 eV too low (28%), and its 0/−1 levels 0.13 eV too high (12%). On SiC those of a C adatom over a second-layer C, which may not be the measured centre, were 2.01 eV too high (62%). Against 46 measured levels of main-group defects in bulk crystals, placed in the middle of such stacks' channels, HSE06 gave a value for 43, and was 0.13 eV off on average (7% of the gap). That missed our marks, but beat predicting no change between like cases. Against 24 measured levels of transition metals placed likewise, HSE06 was 0.18 eV off on average (13% of the gap). That passed our check. Against 9 measured levels in insulators, which are less surely assigned, HSE06 gave a value for 7, and was 0.54 eV off on average (8% of the insulator's calculated gap), mostly too low. That missed our marks, but beat predicting no change between like cases. Against 36 measured valence offsets at insulators, HSE06 was 0.73 eV off on average (36% of their size), mostly too low. That missed our marks, but beat predicting no change between like cases. HSE06's isotropic hyperfine couplings were a median of 22% from 9 measured ones. That missed our marks, but beat predicting no change between like cases. A 4×4 k-mesh moved r²SCAN's formation energies of seven defects by up to 0.03 eV (about 1%) in a stack on Si that is 12 Å wide, and a Si vacancy's by 0.18 eV (about 5%) in one of 11 Å. The search for forms had one round unless the method says two, and it can miss a lower one, above all in a glass. After one round, a harder search put some charge over 0.1 eV lower in r²SCAN in 18 of 70 random defects, by 0.55 eV on average (19% of those formation energies) and up to 1.3. After two, a third round did so in 8 of 50 others, by 0.47 eV on average (23% of those formation energies) and up to 1.0. A state with fewer than two unpaired electrons had our DFT code's light search for lower electronic states, and its standard one lowered none of 180 such states. In 139 defects, VASP's r²SCAN levels on the same structures differed by 0.02 eV on average (0.8% of the first layer's HSE06 gap).", "notes": ["In HSE06 these atoms have left their sites in the clean stack, by up to 1.7 Å: in charge +1, Zn44. The energies and levels of such a charge include that rearrangement.", "None of the other charges that were tried gave HSE06 a deep level in that range. This cell can't show a shallow level."], "conventions": "Edges, levels and orbitals count from each functional's own valence edge of amorphous In₃GaZn₂O₈, where that layer comes nearest to the defect. A formation energy has the Fermi level there, and exchanges atoms with bcc Na. A solid element has its r²SCAN structure, a dense k-mesh, and no spin unless it's Cr, Mn, Fe, Co or Ni. A hybrid's energy for a metal is a doubtful zero, as the program often warned there of an unstable state, and its search lowered Co and Ni by 0.1 to 0.3 eV an atom. Atoms keep their numbers in the clean stack. The near atoms' places count from the defect's centre, with z across the layers. Each is at its periodic image nearest that, so a bond may cross the cell's edge. An IAO charge is an atom's charge in our DFT code's intrinsic atomic orbitals.", "band_edges_eV": {"HSE06": {"amorphous In₃GaZn₂O₈": {"valence": 0.0, "conduction": 2.26}, "amorphous HfO₂": {"valence": 0.02, "conduction": 5.57}}, "HISS": {"amorphous In₃GaZn₂O₈": {"valence": 0.0, "conduction": 3.19}, "amorphous HfO₂": {"valence": 0.01, "conduction": 6.37}}, "TASK": {"amorphous In₃GaZn₂O₈": {"valence": 0.0, "conduction": 2.07}, "amorphous HfO₂": {"valence": -0.17, "conduction": 5.15}}, "r²SCAN": {"amorphous In₃GaZn₂O₈": {"valence": 0.0, "conduction": 1.18}, "amorphous HfO₂": {"valence": -0.09, "conduction": 4.36}}}, "lowest held charges as the Fermi level rises through the gap of amorphous In₃GaZn₂O₈": {"HSE06": ["+1"], "HISS": ["+1"], "TASK": ["+1"], "r²SCAN": ["+1"]}, "charge_states": [{"charge": "+1", "formation_energy_eV": {"HSE06": -3.09, "HISS": -3.78, "r²SCAN": -2.51}, "in_HSE06": {"net_spin_moment_mu_B": 0, "atoms": [{"atom": "Na261", "bonds_angstrom": {"O110": 2.144, "O186": 2.16, "O67": 2.299, "O231": 2.499, "O94": 2.617, "Zn44": 2.666}, "iao_charge": 0.76}, {"atom": "In27", "bonds_angstrom": {"O75": 2.078, "O81": 2.087, "O181": 2.088, "O234": 2.184, "O240": 2.226}, "iao_charge": 1.18, "iao_charge_in_the_clean_stack": 1.16}, {"atom": "O207", "bonds_angstrom": {"Hf149": 2.103, "In31": 2.109, "Hf150": 2.199}, "bond_angles_degrees": [103.8, 111.8, 129.7], "iao_charge": -0.81, "iao_charge_in_the_clean_stack": -0.83}, {"atom": "Zn44", "bonds_angstrom": {"O230": 1.939, "O134": 1.946, "O231": 1.96, "O77": 1.968, "Na261": 2.666}, "iao_charge": 1.52, "iao_charge_in_the_clean_stack": 1.53}, {"atom": "O110", "bonds_angstrom": {"Zn49": 1.864, "Zn53": 1.913, "In13": 2.032, "Na261": 2.144}, "bond_angles_degrees": [82.7, 96.1, 107.3, 107.6, 129.9, 134.8], "iao_charge": -1.2, "iao_charge_in_the_clean_stack": -1.21}, {"atom": "O186", "bonds_angstrom": {"Hf155": 2.018, "Hf169": 2.039, "Na261": 2.16}, "bond_angles_degrees": [94.8, 100.2, 137.6], "iao_charge": -0.83, "iao_charge_in_the_clean_stack": -0.9}, {"atom": "Hf152", "bonds_angstrom": {"O67": 1.967, "O224": 2.019, "O233": 2.103, "O107": 2.146, "O192": 2.174, "O111": 2.202}, "iao_charge": 1.55, "iao_charge_in_the_clean_stack": 1.58}, {"atom": "O231", "bonds_angstrom": {"Zn44": 1.96, "In13": 2.209, "In32": 2.241, "In24": 2.355, "Na261": 2.499}, "iao_charge": -1.0, "iao_charge_in_the_clean_stack": -0.95}], "new_bonds_angstrom": {"In24–O231": 2.35, "In27–O240": 2.23, "In36–O222": 2.35, "Zn44–O77": 1.97, "Zn44–O230": 1.94, "Zn44–Na261": 2.67, "O67–Na261": 2.3, "O94–Na261": 2.62, "O110–Na261": 2.14, "O186–Na261": 2.16, "O231–Na261": 2.5}, "broken_bonds_angstrom": {"In27–O207": 2.92, "Zn44–O110": 3.68, "Zn44–O186": 3.23, "Hf152–O231": 3.13}, "largest_move_of_a_host_atom_angstrom": {"within 5 Å": 1.69, "beyond": 0.49}, "included_correction_for_periodic_images_eV": 0.05, "near_atoms_angstrom": {"Na261": [0.0, 0.0, 0.0], "O110": [0.1, -1.97, 0.83], "O186": [-1.17, 1.67, -0.72], "O67": [1.47, -0.53, -1.68], "O231": [1.72, 0.51, 1.74], "O94": [-1.12, -1.02, -2.13], "Zn44": [0.07, 1.42, 2.25], "Zn53": [-0.35, -2.49, -0.96], "O98": [-2.64, -1.12, -0.25], "O230": [0.49, 2.75, 0.9], "O134": [-1.77, 0.77, 2.29], "Hf169": [-2.53, 0.51, -1.71], "In13": [1.84, -1.7, 1.85], "Hf155": [0.31, 2.96, -1.19], "O192": [2.31, 2.15, -0.97], "Hf152": [3.19, 0.17, -1.01], "O189": [0.29, 1.7, -2.96], "Zn49": [-1.08, -2.85, 1.97], "O107": [3.48, -1.46, 0.36], "In32": [2.7, 2.47, 1.25], "O77": [0.21, 1.22, 4.21], "O233": [4.26, 0.93, 0.63], "In24": [2.26, 0.41, 4.03], "O224": [3.99, -1.07, -2.39], "O111": [4.59, 1.53, -2.01], "Hf149": [-2.9, 4.18, -2.0], "O234": [-3.92, 3.5, 2.47], "In31": [-5.35, 2.4, -0.28], "O75": [4.72, 3.33, 1.39], "O81": [-3.54, -4.74, 1.98], "O181": [4.51, -4.26, 1.41], "O207": [-4.7, 4.3, -0.92], "Hf150": [5.19, -5.1, -1.94], "In27": [-5.27, 5.1, 1.83], "O240": [4.64, 5.38, 3.75]}}, "change of HSE06's formation energy in a cell of twice the area, eV": -0.04, "higher_forms_without_the_electronic_search": {"HSE06": [{"eV_higher": 0.2, "net_spin_moment_mu_B": 0, "new_bonds_angstrom": {"Zn44–O77": 2.04, "Zn44–O230": 1.97, "Zn44–Na261": 2.89, "Zn53–O125": 2.06, "O67–Na261": 2.24, "O94–Na261": 2.33, "O98–Na261": 2.35, "O110–Na261": 2.12, "O186–Na261": 2.28, "O231–Na261": 2.63}, "broken_bonds_angstrom": {"Zn44–O110": 3.59, "Zn44–O186": 2.94, "Zn53–O94": 3.57}}], "r²SCAN": [{"eV_higher": 0.17, "net_spin_moment_mu_B": 0, "new_bonds_angstrom": {"Zn44–O77": 2.03, "Zn44–O230": 1.97, "Zn44–Na261": 2.89, "Zn53–O125": 2.07, "O67–Na261": 2.24, "O94–Na261": 2.33, "O98–Na261": 2.35, "O110–Na261": 2.12, "O186–Na261": 2.28, "O231–Na261": 2.61}, "broken_bonds_angstrom": {"Zn44–O110": 3.61, "Zn44–O186": 2.93, "Zn53–O94": 3.59}}]}}], "charges_tried_and_not_held": {"HSE06": {"0": "an electron lay in the stack's own empty states, wholly or in part"}, "r²SCAN": {"0": "an electron lay in the stack's own empty states, wholly or in part"}}, "agreement_of_the_functionals": {"formation_energies_of_one_sign": "1 of 1"}, "run_times": ["r²SCAN relaxation in our DFT code, 11 runs (260 to 261 atoms): 135 to 2,013 s each on 16 vCPUs (AMD EPYC, Intel Xeon).", "search of the defect's forms with the learned potential PET-MAD, 2 runs (261 atoms): 398 to 704 s each on 16 vCPUs (AMD EPYC).", "r²SCAN single point with a search for lower states in our DFT code, 2 runs (260 to 261 atoms): 209 to 214 s each on 32 vCPUs (AMD EPYC).", "r²SCAN rough single points on the proposed forms in our DFT code, 4 runs (261 atoms): 118 to 381 s each on 16 vCPUs (AMD EPYC, Intel Xeon).", "relaxations with a learned potential, and not DFT, 2 runs (261 atoms): 9 s each on one shared H100.", "HSE06 relaxation in our DFT code (260 atoms): 35 s on one H200.", "HSE06 single point with a search for lower states in our DFT code, 2 runs (260 to 261 atoms): 1,199 to 2,523 s each on 32 vCPUs (AMD EPYC, Intel Xeon).", "HSE06 relaxation in our DFT code, 3 runs (261 atoms): 662 to 1,577 s each on 32 vCPUs (AMD EPYC 9755, Intel Xeon).", "HISS single point with a search for lower states in our DFT code (261 atoms): 105 s on one H100.", "HISS single point with a search for lower states in our DFT code (260 atoms): 1,479 s on 32 vCPUs (AMD EPYC).", "TASK single point with a search for lower states in our DFT code (261 atoms): 19 s on one H100.", "TASK single point with a search for lower states in our DFT code (260 atoms): 177 s on 32 vCPUs (AMD EPYC).", "r²SCAN relaxation in our DFT code (260 atoms): 21 s on one H100.", "HSE06 relaxation in our DFT code, 2 runs (520 to 521 atoms): 41 to 66 s each on one H100."]}